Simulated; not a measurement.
{"formula": "Na3YBi2S6", "space_group": "C2/m", "property": "electric field gradients and quadrupole couplings", "method": {"name": "r²SCAN", "program": "dft", "known_error": "In our tests on 74 crystals, 83 quadrupole couplings of various elements lay typically 10% from the measured ones, and within 25% four times in five, though small ones can be far off."}, "notes": ["The gradients are for atoms at rest. Vzz is the tensor's principal value of largest size. A coupling is the size of eQVzz/h, for the isotope's tabulated quadrupole moment Q (Stone, IAEA, INDC(NDS)-0833, 2021, and for Bi arXiv:2503.19488). A site's number counts its element's sites in the structure's order. The gradients are calculated with harder PAW data than usual, which can change the gradients at elements other than Bi by about a tenth.", "Spin–orbit coupling is left out, which can move the gradients at and beside Bi. In our tests it moved some heavy elements' by next to nothing, and Bi's in Bi₂Se₃ by over half.", "The remaining notes are on the crystal's structure and ground state.", "Without spin–orbit coupling, the gap in r²SCAN of a compound of Pb, Bi or Po can be far wider than the real one, as it is in PbTe and Bi₂Te₃.", "With spin–orbit coupling a gap in r²SCAN is usually too narrow, so it needn't be nearer the real one than the gap without."], "values": {"sites": {"Na1": {"Vzz_1e21_V_per_m2": -0.135, "asymmetry": 0.38, "isotope": "23Na", "quadrupole_coupling_size_MHz": 0.339, "highest_NQR_line_MHz": 0.173}, "Na2": {"Vzz_1e21_V_per_m2": -0.098, "asymmetry": 0.07, "isotope": "23Na", "quadrupole_coupling_size_MHz": 0.247, "highest_NQR_line_MHz": 0.124}, "Y": {"Vzz_1e21_V_per_m2": 1.03, "asymmetry": 0.03}, "Bi": {"Vzz_1e21_V_per_m2": 0.35, "asymmetry": 0.51, "Vzz_axis": "at 19° to its shortest bond (to S)", "isotope": "209Bi", "quadrupole_coupling_size_MHz": 3.62, "highest_NQR_line_MHz": 0.59}, "S1": {"Vzz_1e21_V_per_m2": -5.43, "asymmetry": 0.01, "isotope": "33S", "quadrupole_coupling_size_MHz": 9.11, "highest_NQR_line_MHz": 4.56}, "S2": {"Vzz_1e21_V_per_m2": -5.28, "asymmetry": 0.02, "isotope": "33S", "quadrupole_coupling_size_MHz": 8.85, "highest_NQR_line_MHz": 4.43}}}, "structure": {"cell": {"a": 6.983, "b": 12.095, "c": 7.074, "beta": 109.23}, "sites": [["Na", "2a", 0, 0, 0], ["Na", "4g", 0, 0.3293, 0], ["Y", "2d", 0, 0.5, 0.5], ["Bi", "4h", 0, 0.1662, 0.5], ["S", "4i", 0.2521, 0, 0.7347], ["S", "8j", 0.2412, 0.337, 0.7344]], "relaxed_in": "r²SCAN", "starting_structure": "a calculated one from the Alexandria database"}, "ground_state": {"method": "r²SCAN", "program": "dft", "energy_above_hull_meV_per_atom": 0, "magnetic_order": "none"}, "notes_on_the_results": {"notes": ["By Löwdin's projections, Bi's p orbital along the axis of Vzz holds 0.71 electrons, and the two across it 0.70 each on average. These counts move charge from anions to cations, so they compare only between sites with like neighbours, and to about 0.03 electron. In our tests an imbalance of under 0.2 electron followed the gradient poorly."]}, "run_times": {"this_property": ["r²SCAN single point with electric field gradients (12 atoms, 135 k-points, 800 eV cutoff): 39 s on 4 vCPUs (Intel Xeon).", "r²SCAN single point (12 atoms, 135 k-points): 23 s on 4 vCPUs (Intel Xeon).", "Together these used 4.1 vCPU-minutes."]}}